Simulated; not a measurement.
{"formula": "KTlIn2Cl4", "space_group": "P2/m", "property": "band gap", "method": {"name": "HSE06, without phonons or spin–orbit coupling, but for the values that name the coupling", "program": "dft", "known_error": "In our tests on 150 semiconductors to which it gave 1 to 4 eV, HSE06 missed the measured gap by 0.3 eV on average, and was up to about 1 eV too narrow in ionic ones."}, "notes": ["The change that spin–orbit coupling makes to the gap is from HSE06 made self-consistent with it.", "In our tests on five halides of Tl or Pb, HSE06's gap with the coupling was 0.4 to 1.0 eV narrower than the measured one.", "Coordinates of k are in the reciprocal axes of the conventional cell."], "structure": {"cell": {"a": 7.739, "b": 4.439, "c": 7.764, "beta": 109.13}, "sites": [["K", "1a", 0, 0, 0], ["Tl", "1e", 0.5, 0.5, 0], ["In", "1f", 0, 0.5, 0.5], ["In", "1g", 0.5, 0, 0.5], ["Cl", "2m", 0.2446, 0, 0.7523], ["Cl", "2n", 0.2424, 0.5, 0.2441]], "relaxed_in": "r²SCAN+rVV10", "starting_structure": "a calculated one from the Alexandria database"}, "values": {"band_gap_eV": 2.53, "gap_type": "direct", "valence_top_at": "zone-boundary point k = (0.5, 0.5, −0.5)", "conduction_bottom_at": "zone-boundary point k = (0.5, 0.5, −0.5)", "least_direct_gap_eV": 2.53, "band_gap_with_spin_orbit_eV": 2.39, "least_direct_gap_with_spin_orbit_eV": 2.39}, "ground_state": {"method": "r²SCAN+rVV10", "program": "dft", "energy_above_hull_meV_per_atom": 86, "band_gap_eV": 2.05, "band_gap_with_spin_orbit_eV": 1.9, "magnetic_order": "none"}, "run_times": {"this_property": ["HSE06 single point with band energies, 2 runs (8 atoms): 12 s (45 k-points, bands at 3 k-points) and 13 s (18 k-points, bands at 1 k-point) on 16 vCPUs (Intel Xeon).", "HSE06+SOC single point with band energies (8 atoms, 18 k-points, bands at 1 k-point): 54 s on 16 vCPUs (Intel Xeon).", "Together these used 21 vCPU-minutes."]}}